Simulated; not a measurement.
{"fragment": "CH3C(CH)C(CH2)CH3", "formula": "C6H9", "face": "CsCl-type RuSi(110)", "about": "Part of a network of reactions for the thermal atomic layer deposition of RuSi on itself. The slab was cut from the crystal at rev-vdW-DF2's lattice (a = 2.931 Å), and is 6.3 Å thick, with its lowest 50% of atoms held and Ru and Si outermost. In rev-vdW-DF2 it had the lowest surface energy of 8 endings of 5 low-index faces that aren't polar, each in its smallest cell, at chemical potentials midway between those of the film's equilibria with its two neighbouring solids. In rev-vdW-DF2's tests of this slab with Cl, CO and an adatom, a finer k-mesh than the energies' moved an energy of adsorption by up to 0.03 eV (1.5%), a wider cell (where the site was the same) by 0.02 eV (1.1%), and more held layers by 0.04 eV (2.2%), where the percentages are of those energies' mean size. The film is taken to be this form of the crystal, though it may grow in another, or be amorphous.", "method": "Plane-wave PAW DFT. rev-vdW-DF2 made the structures and vibrations, from starts that learned potentials proposed, and r²SCAN+rVV10, optB88-vdW and RPBE are single points on those structures. optB88-vdW is close kin to rev-vdW-DF2, so their agreement shows little, and RPBE has no dispersion, so it binds large fragments too weakly. A star marks what is adsorbed. Each fragment is alone in its cell on a clean face, where a film that grows is crowded and rough. Energies are electronic, with no zero-point energy unless they say so. The slab is Ru32Si32, with its lowest 32 atoms held, in a cell of 0.97 nm² by 25 Å, with a dipole correction. Its k-mesh is 2×2 shifted for structures and 3×3 for energies, which are extrapolated from a Gaussian smearing of 0.2 eV. Each energy had a search for lower electronic states. rev-vdW-DF2's also tested for a magnet, and the other methods have spin only where it found one. Free molecules and solids were relaxed in rev-vdW-DF2 too, in cells and meshes of their own, and each method has one cutoff for them and the slab. Atoms count as bonded within 1.22 times the sum of their covalent radii plus 0.1 Å, and hollows of different stacking aren't told apart. Wavenumbers are with the slab held still, so by the reduced mass the stretch of a bond to one of its atoms is too low, by up to about half where that atom is much the lighter.", "search": "The learned potential PET-MAD relaxed 112 starts, which were made by docking it at random sites. It then tried 96 changes to the lowest. Another learned potential relaxed 144 more starts. DFT relaxed 5 of the proposed structures.", "known_errors": ["Against 9 binding energies of H, O and small molecules on Ru, Rh and Ir, derived from measurements, the mean absolute error was 0.33 eV (29% of the mean size) in rev-vdW-DF2, 0.49 (43%) in r²SCAN+rVV10, 0.33 (29%) in optB88-vdW and 0.29 (25%) in RPBE. In rev-vdW-DF2, all of them were too strong. RPBE's error is mostly that of NH₃ and two alkanes, which it binds too weakly or not at all. In rev-vdW-DF2, 7 differences between them of over 0.2 eV (0.61 on average) were 25% off, and 100% had the right sign. So rev-vdW-DF2 missed our pass mark (0.2 eV and 25%, with differences under 50% off and 85% right in sign). Trends between faces are barely tested. No measured case had a halogen, a precursor or a large ligand, or was on Mo or a compound.", "A random 75 early fragments were searched again, about three times as hard and from another seed. In rev-vdW-DF2 that found a state over 0.1 eV lower (3% of a mean formation energy) in 6 of them, by at most 0.8 eV. The larger ones among them had had about 50 to 65 starts on PET-MAD, where later ones have 112."], "formation_energy_eV": {"reaction": "6 CH4(g) → CH3C(CH)C(CH2)CH3* + 7.5 H2(g)", "rev-vdW-DF2": 4.93, "r²SCAN+rVV10": 5.57, "optB88-vdW": 4.96, "RPBE": 7.17, "range": "2.24 eV, 40% of their mean size (0.64 eV without RPBE)", "signs": "agree"}, "in_rev-vdW-DF2": {"bonded": "C to 1 Ru and 1 Si; C to 1 Ru (×3)", "bonds_to_the_slab_Å": {"C1–Si(s)": [1.89], "C1–Ru(s)": [2.26], "C3–Ru(s)": [2.33], "C8–Ru(s)": [2.35], "C9–Ru(s)": [2.25]}, "own_bonds_Å": {"C1–C3": 1.42, "C3–C4": 1.52, "C3–C8": 1.49, "C8–C9": 1.42, "C8–C12": 1.51}, "bader_charge_e": -0.89, "bader_charges_e": {"C1": -0.79, "C3": -0.07, "C4": 0.03, "C8": -0.07, "C9": -0.14, "C12": 0.02}, "work_function_eV": {"clean": 5.14, "with_it": 4.22}, "d_band_centre_of_the_bonded_atoms_when_clean_eV": -1.33, "largest_move_of_a_slab_atom_Å": 0.27, "wavenumbers_cm-1": "82 130 136 212 246 252 291 307 315 354 408 435 512 553 620 722 790 862 916 941 975 978 996 1005 1065 1166 1248 1317 1349 1352 1364 1411 1422 1433 1447 1454 2911 2920 2974 2992 2996 3004 3011 3030 3085", "poses_and_their_eV_above_it_on_the_structures_mesh": [["C to 1 Ru and 1 Si; C to 1 Ru (×3)", 0.0], ["C to 2 Ru and 1 Si; H to 1 Ru; C to 1 Ru (×2)", 0.32], ["C to 1 Ru and 1 Si; C to 1 Ru (×3)", 0.33], ["C to 2 Ru and 1 Si; C to 1 Ru (×2)", 0.36], ["C to 2 Ru and 1 Si; C to 1 Ru (×2); C to 1 Si", 0.49]], "structure_Å": "C1 0.00 0.00 1.69; H2 -0.91 -0.39 2.16; C3 1.22 -0.51 2.20; C4 1.17 -1.62 3.23; H5 2.04 -2.29 3.16; H6 1.15 -1.20 4.25; H7 0.26 -2.23 3.09; C8 2.43 0.37 2.22; C9 2.25 1.78 2.18; H10 3.09 2.40 2.51; H11 1.26 2.20 2.38; C12 3.67 -0.17 2.89; H13 3.98 -1.16 2.53; H14 3.47 -0.26 3.97; H15 4.52 0.51 2.76; Si(s) -0.15 1.22 0.26; Ru(s) 0.90 -1.20 0.00; Ru(s) 2.53 1.20 0.02"}, "run_times": ["a search for a fragment's poses with the learned potential PET-MAD (79 atoms): 448 s on 16 vCPUs (AMD EPYC).", "relaxations with a learned potential, and not DFT (79 atoms): 18 s on one shared H100.", "rev-vdW-DF2 relaxation of a slab, 6 runs (64 to 79 atoms): 22 to 208 s each on 16 vCPUs (AMD EPYC, Intel Xeon).", "rev-vdW-DF2 single point on a slab, with a search for lower electronic states, 3 runs (64 to 79 atoms): 13 to 212 s each on 16 vCPUs (AMD EPYC).", "r²SCAN+rVV10 single point on a slab, with a search for lower electronic states, 2 runs (64 to 79 atoms): 79 to 96 s each on 16 vCPUs (AMD EPYC).", "optB88-vdW single point on a slab, with a search for lower electronic states, 2 runs (64 to 79 atoms): 22 to 50 s each on 16 vCPUs (AMD EPYC, Intel Xeon).", "RPBE single point on a slab, with a search for lower electronic states, 2 runs (64 to 79 atoms): 19 to 28 s each on 16 vCPUs (AMD EPYC).", "rev-vdW-DF2 force constants of an adsorbate by finite differences in the DFT code, 3 runs (79 atoms): 301 to 409 s each on 16 vCPUs (AMD EPYC)."]}